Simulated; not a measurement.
{"formula": "BaGeO2S", "space_group": "Cmcm", "property": "band gap under pressure", "method": {"name": "r²SCAN, from cells of slightly less and more volume with the shape and atoms relaxed, at 0 K", "program": "dft", "known_error": "In our tests of r²SCAN on nine mostly stiff crystals without moments, the gap's dE/d ln V was on average 1.0 eV from the measured one and its dE/dP 7 meV per GPa, though a soft crystal's error per GPa can be many times that."}, "notes": ["The remaining notes are on the crystal's structure and ground state.", "The gap in r²SCAN is typically 20 to 30% too narrow, by our tests."], "caution": "Some of these results are doubtful; see the notes after them.", "structure": {"cell": {"a": 6.203, "b": 12.258, "c": 5.311}, "sites": [["Ba", "4c", 0, 0.1393, 0.25], ["Ge", "4c", 0, 0.5364, 0.25], ["O", "8e", 0.3003, 0, 0], ["S", "4c", 0, 0.7179, 0.25]], "relaxed_in": "r²SCAN", "starting_structure": "a calculated one from the Alexandria database"}, "values": {"gap_slope_with_pressure_meV_per_GPa": 57.0, "gap_slope_with_log_volume_eV": -2.85, "least_direct_gap_slope_with_log_volume_eV": -2.85, "hydrostatic_bulk_modulus_GPa": 50.1}, "ground_state": {"method": "r²SCAN", "program": "dft", "energy_above_hull_meV_per_atom": 74, "band_gap_eV": 3.4, "magnetic_order": "none"}, "notes_on_the_results": {"notes": ["With 2% less and more volume (steps of 0.02 in ln V), and the shape and atoms relaxed, the pressure changes by +1.04 and −0.96 GPa, which is a bulk modulus of 50.1 GPa. Each 1% of volume changes a by 0.20%, b by 0.73% and c by 0.06%.", "The r²SCAN gap changes by +54 meV when squeezed and by −60 meV when stretched, so dE/d ln V is −2.85 eV and dE/dP is 57.0 meV per GPa.", "The gap stays direct, so the least direct gap has nearly the same slope.", "Its elastic constants didn't settle whether the structure is mechanically stable, and these results are for it with its symmetry kept."]}, "run_times": {"this_property": ["r²SCAN relaxation in a fixed cell, 6 runs (10 atoms, 200 k-points): from 10 s (3 steps) to 12 s (5 steps) on 16 vCPUs (AMD EPYC), summing to 63 s.", "r²SCAN single point with band energies, 3 runs (10 atoms, 48 k-points, bands at 35 k-points): 10 to 15 s each on 4 vCPUs (AMD EPYC), summing to 36 s.", "Together these used 19 vCPU-minutes."]}}